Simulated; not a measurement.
{"formula": "MgZr6O12", "space_group": "R-3", "property": "plasma frequency and Fermi velocity", "method": {"name": "r²SCAN", "program": "The DFT code and BoltzTraP2 26.3.1", "known_error": "In our tests on 28 metals, its plasma frequencies missed the measured ones by 13% in the median and were mostly too high, most of all in the magnets Fe and FeSn, at 1.7 and 2.6 times the measured."}, "notes": ["BoltzTraP2 interpolated the bands from 426 irreducible k-points. The sums over the Fermi surface are at 300 K, without spin–orbit coupling. The plasma frequency is Drude's, unscreened. All electrons are taken to have one mean free path λ, which isn't calculated. Correlations that make electrons heavier are left out.", "These are the figures of the magnetic order that is given, and can change much with that order.", "The remaining notes are on the crystal's structure and ground state.", "Without a U, r²SCAN can turn an insulating oxide or halide with moments into a metal.", "r²SCAN can give a metal moments that are too large, or that the real one lacks, and can choose the wrong order."], "structure": {"cell": {"a": 9.444, "c": 8.666}, "sites": [["Mg", "3a", 0, 0, 0], ["Zr", "18f", 0.0525, 0.2652, 0.6516], ["O", "18f", 0.0369, 0.2124, 0.3908], ["O", "18f", 0.0369, 0.2104, 0.8888]], "relaxed_in": "r²SCAN", "starting_structure": "a calculated one from the Alexandria database"}, "values": {"plasma_frequency_eV": 0.88, "rms_fermi_velocity_1e5_m_per_s": 1.43, "resistivity_times_mean_free_path_1e-16_ohm_m2": 93.3, "lowest_plasma_frequency_eV": 0.79, "highest_plasma_frequency_eV": 0.92, "resistivity_times_mean_free_path_along_best_axis_1e-16_ohm_m2": 86.6, "resistivity_times_mean_free_path_along_worst_axis_1e-16_ohm_m2": 110, "spin_polarisation_of_current_percent": 75}, "ground_state": {"method": "r²SCAN", "program": "dft", "energy_above_hull_meV_per_atom": 66, "magnetic_order": "ferromagnetic"}, "notes_on_the_results": {"notes": ["The plasma frequency is 0.92 eV in the ab plane and 0.79 along c, with a root mean square of 0.88.", "The resistivity times λ is 86.6 × 10⁻¹⁶ Ω m² in the ab plane and 110 along c, with a harmonic mean of 93.3.", "The mean plasma frequency is 0.82 eV for the majority spin and 0.31 eV for the minority spin, which add in squares. In these sums the two spins have 0.14 and 0.03 states per eV and atom, with root-mean-square velocities of 1.49 and 1.14 × 10⁵ m/s. With one relaxation time, the current's spin polarisation is 75%, in favour of the majority spin.", "The remaining notes are on the crystal's structure and ground state.", "The ground state's Fermi level lies about 0.5 eV above a gap of about 4.0 eV, with 2 electrons between them for every 19 atoms."]}, "run_times": {"this_property": ["r²SCAN single point with band energies, 5 runs (19 atoms, 448 k-points, spin-polarised): from 21 s (bands at 59 k-points) to 52 s (bands at 426 k-points) on 16 vCPUs (AMD EPYC), summing to 3.5 min.", "BoltzTraP2, band interpolation and Boltzmann transport, 3 runs (19 atoms): from 3 s (7 bands, 59 irreducible k-points) to 4 s (8 bands, 426 irreducible k-points) on 4 vCPUs (Intel Xeon), summing to 10 s.", "Together these used 57 vCPU-minutes."]}}